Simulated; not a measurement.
{"formula": "Rb3Ca2BiO6", "space_group": "C2/m", "property": "Bader charges", "method": {"name": "r²SCAN, with Bader's analysis of the density", "program": "our DFT code", "known_error": "In our tests on over 100 crystals, our DFT code's and VASP's mean charges of an element differed by 0.01 e in the median, and by about 0.3 e at most, in perchlorates, where our DFT code's match a calculation with all the electrons."}, "notes": ["A Bader charge is not an oxidation state: in a salt it's usually smaller, and in an alloy it also counts how the atoms share the space.", "Our own script averages the atoms' charges, and gives any maximum of the density on a bond between two like atoms of a non-metal or metalloid to those atoms.", "The values leave out spin–orbit coupling.", "The remaining notes are on the crystal's structure and ground state.", "The gap in r²SCAN is typically 20 to 30% too narrow, by our tests."], "structure": {"cell": {"a": 6.015, "b": 10.414, "c": 6.765, "beta": 107.23}, "sites": [["Rb", "2a", 0, 0, 0], ["Rb", "4g", 0, 0.3283, 0], ["Ca", "4h", 0, 0.1664, 0.5], ["Bi", "2d", 0, 0.5, 0.5], ["O", "4i", 0.2586, 0, 0.6822], ["O", "8j", 0.2116, 0.3486, 0.6793]], "relaxed_in": "r²SCAN", "starting_structure": "a calculated one from the Alexandria database"}, "values": {"mean_charges_e": {"Rb": 0.82, "Ca": 1.57, "Bi": 2.44, "O": -1.34}, "mean_basin_volumes_Å3": {"Rb": 22.8, "Ca": 12.2, "Bi": 13.4, "O": 16.0}}, "ground_state": {"method": "r²SCAN", "program": "our DFT code", "energy_above_hull_meV_per_atom": 0, "magnetic_order": "none"}, "run_times": {"this_property": ["Our DFT code, r²SCAN single point with Bader charges (12 atoms, 180 k-points): 33 s on 4 vCPUs (Intel Xeon)."]}}